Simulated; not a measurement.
{"formula": "LiY2Te3", "space_group": "Immm", "property": "Bader charges", "method": {"name": "r²SCAN+rVV10, with Bader's analysis of the density", "program": "our DFT code", "known_error": "In our tests on over 100 crystals, our DFT code's and VASP's mean charges of an element differed by 0.01 e in the median, and by about 0.3 e at most, in perchlorates, where our DFT code's match a calculation with all the electrons."}, "notes": ["A Bader charge is not an oxidation state: in a salt it's usually smaller, and in an alloy it also counts how the atoms share the space.", "Our own script averages the atoms' charges, and gives any maximum of the density on a bond between two like atoms of a non-metal or metalloid to those atoms.", "Electrons between the atoms, as in an electride, count as an atom's unless the density has a maximum there.", "The values leave out spin–orbit coupling."], "structure": {"cell": {"a": 4.292, "b": 6.114, "c": 12.947}, "sites": [["Li", "2a", 0, 0, 0], ["Y", "4i", 0, 0, 0.3321], ["Te", "2d", 0.5, 0, 0.5], ["Te", "4j", 0.5, 0, 0.1602]], "relaxed_in": "r²SCAN+rVV10", "starting_structure": "a calculated one from the Alexandria database"}, "values": {"mean_charges_e": {"Li": 0.9, "Y": 1.75, "Te": -1.47}, "mean_basin_volumes_Å3": {"Li": 4.2, "Y": 16.8, "Te": 44.0}}, "ground_state": {"method": "r²SCAN+rVV10", "program": "our DFT code", "energy_above_hull_meV_per_atom": 7, "magnetic_order": "none"}, "run_times": {"this_property": ["Our DFT code, r²SCAN+rVV10 single point with Bader charges (6 atoms, 540 k-points): 36 s on 4 vCPUs (Intel Xeon)."]}}